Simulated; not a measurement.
{"material": "amorphous SiO₂/largely crystalline HfO₂ with an oxide layer of 50% Ba and 50% Yb", "family": "dipole layers between amorphous silica and largely crystalline hafnia", "design": {"dopant": "Ba", "codopant": "Yb", "share": 50}, "added_cations_1e14_per_cm2": {"Ba": 3.63, "Yb": 3.63}, "method": "Learned potentials made this structure. NEP89 quenched the two films, and PET-MAD relaxed them, and then, with every mass set to 25 u, melted the middle of the stack at 5000 K, held it at 3200 K for 4.5 ps, cooled it to 1400 K in 9 ps and then to 100 K, and relaxed it. r²SCAN in VASP at 420 eV (PAW, Γ point, dipole correction) then relaxed it for up to 12 steps, towards 0.12 eV/Å. Atoms tagged 0 stayed where the potentials put them, and those tagged 2 moved as one body. A threshold shift is the vacuum step of a blank, which is the same stack with a layer of HfO₂, less this stack's. The learned potential is poor for open 4f shells, so it melted Lu in place of Yb, and only the DFT relaxation tells the two apart. There Yb is trivalent, with its 4f electrons held in the core, so their levels are left out of the gap. Our DFT code has no PAW file of Eu, Gd or Yb with 4f in the core, so VASP calculated these cells. The undoped ones are our DFT code's.", "check_against_measurements": "This method missed its check: for six elements, differences between mean shifts were 0.32 V off, where 0.25 was allowed and predicting no change gives 0.44. That supports a large change's direction, and not its size. The other quantities are unchecked. No measured shift was compared for Ba. No measured shift was compared for Yb.", "limits": "There is no silicon channel, gate metal or fixed charge, and the layer was put at the interface by hand. The potentials have no explicit long-range electrostatics. PET-MAD's energies favour large dipoles more than r²SCAN's do, so it probably exaggerates differences between layers. The slab's free faces can set its gap. The melt's height is fixed by an assumed volume for each oxide, which the added thickness mostly repeats.", "note": "This is one small glass. Its step scatters from glass to glass by 0.6 to 1.2 V, depending on the layer, so only the mean of many is a prediction. A state's shares are of its weight inside VASP's PAW spheres, and another division would give other shares.", "zero_of_the_shifts": "The blank only adds HfO₂ to HfO₂, which should shift nothing, yet its vacuum step lies 0.26 ± 0.05 V from that of the stack with no layer, for an unknown cause. So the zero of these shifts is unsure by about that much, and those from the blank were mostly more negative than the measured ones.", "threshold_shift_of_all_cells_V": {"mean": -0.922, "standard_error": 0.08, "cells": 127, "mean_from_the_stack_with_no_layer": -0.654}, "r2SCAN": {"vacuum_step_hafnia_less_silica_eV": -2.116, "slab_gap_eV": 3.444, "highest_filled_state_shares": {"O": 0.97, "Si": 0.01, "Hf": 0.01, "Yb": 0.01, "Ba": 0.01}, "lowest_empty_state_shares": {"O": 0.13, "Si": 0.0, "Hf": 0.87, "Yb": 0.0, "Ba": 0.0}, "threshold_shift_V": 0.615, "largest_force_left_eV_per_angstrom": 0.176, "dopants": {"Ba": {"effective_coordination_number": 5.28, "oxygen_bond_angstrom": 2.738, "share_of_its_oxygens_on_Si": 0.35, "share_of_its_oxygens_on_Hf": 0.7}, "Yb": {"effective_coordination_number": 5.53, "oxygen_bond_angstrom": 2.221, "share_of_its_oxygens_on_Si": 0.56, "share_of_its_oxygens_on_Hf": 0.39}}, "Si_O_Si_bridges": 43, "oxygens_on_one_Si": 11, "O_O_bonds": 0}, "structure_from_the_learned_potentials": {"cell_angstrom": [10.5, 10.5, 30.0], "elements": "O Si O O O O Si O O O Si O O O Si O O Si O Si O Si O O O Si O Si Si O Si Si O O O O Si O O O O O Si O O O O O Si Si Si Si O O O O O O O O Si O O Si Si Si O O Si O Si O O Hf O Hf Hf Hf Hf O Hf O Hf Hf O O Hf O Hf O Hf O Hf O O Hf O O O Hf O Hf O O O O O O O O O O Hf O O O O O O O O O O O Hf Hf Hf O Hf O O Hf O O O O Hf O Hf O Hf O O O Yb Ba O O O Yb O Ba Yb O O Ba Ba O O Yb O O", "tags": "010100001001101001000101011101000010001111011110110101011011111010010011112211221221121212112222111112212221122121222111122212211112121112222121111111111111111111", "positions_angstrom": [[2.121, 7.28, 5.482], [6.701, 9.201, 10.042], [10.264, 1.556, 8.217], [6.032, 1.508, 11.439], [2.691, 8.242, 7.972], [8.355, 8.876, 7.037], [4.831, 10.38, 6.366], [0.05, 10.174, 6.256], [5.815, 0.544, 14.689], [6.27, 8.581, 8.605], [0.687, 0.964, 6.994], [4.063, 0.504, 12.788], [1.45, 2.582, 10.125], [10.127, 7.461, 5.853], [0.912, 8.665, 13.014], [0.096, 8.623, 8.269], [5.405, 4.219, 6.632], [4.395, 5.292, 10.213], [1.073, 3.748, 7.822], [0.381, 2.865, 8.976], [3.674, 9.359, 5.788], [9.312, 3.748, 11.204], [3.021, 3.514, 5.959], [0.704, 7.438, 14.066], [0.8, 4.905, 5.498], [4.0, 4.047, 12.92], [8.056, 8.266, 13.762], [3.16, 8.55, 17.51], [0.868, 6.426, 6.066], [4.963, 4.667, 11.68], [1.425, 3.586, 6.247], [3.498, 0.993, 8.589], [4.831, 1.484, 5.892], [4.603, 10.494, 7.958], [7.565, 0.107, 9.94], [6.742, 6.724, 6.875], [9.913, 8.779, 6.807], [4.023, 2.496, 8.191], [3.616, 0.839, 10.192], [1.85, 5.545, 11.74], [3.257, 1.363, 15.209], [8.381, 4.874, 11.743], [6.857, 8.356, 7.119], [3.038, 4.46, 9.943], [2.328, 8.13, 12.28], [9.676, 3.742, 9.612], [7.639, 8.27, 11.018], [1.055, 6.288, 7.685], [2.424, 6.95, 11.189], [8.482, 8.835, 12.303], [1.317, 7.613, 8.575], [7.596, 1.03, 11.298], [0.813, 2.128, 5.844], [8.606, 2.248, 11.439], [2.126, 0.716, 7.736], [2.428, 7.447, 18.487], [2.813, 3.175, 12.255], [6.137, 9.443, 6.123], [4.873, 2.946, 13.809], [1.333, 7.373, 10.114], [4.728, 0.498, 11.32], [0.311, 3.805, 11.958], [3.945, 6.816, 10.673], [5.452, 5.758, 7.245], [4.494, 1.314, 14.178], [3.242, 7.932, 6.454], [4.287, 6.706, 6.639], [5.363, 9.537, 10.933], [4.372, 2.923, 6.648], [5.309, 5.519, 8.852], [1.889, 3.86, 11.097], [8.021, 10.454, 12.511], [4.327, 4.572, 20.803], [9.82, 4.647, 16.392], [2.567, 3.438, 22.497], [4.317, 4.852, 22.983], [6.317, 6.633, 16.972], [9.476, 3.746, 20.281], [4.317, 10.099, 22.996], [6.071, 5.964, 22.702], [5.912, 8.861, 20.429], [9.566, 3.434, 22.501], [0.817, 4.849, 22.983], [2.736, 8.446, 20.382], [4.251, 9.937, 20.926], [2.567, 0.712, 22.7], [9.857, 8.904, 20.404], [4.316, 8.725, 24.468], [9.278, 1.544, 17.714], [7.813, 3.476, 24.455], [1.673, 0.911, 19.227], [9.533, 5.466, 14.541], [9.568, 2.183, 24.084], [2.566, 8.686, 22.513], [4.313, 3.48, 24.453], [0.818, 10.097, 22.996], [6.217, 10.115, 18.948], [0.289, 6.516, 16.881], [7.448, 8.42, 16.444], [0.678, 6.286, 18.797], [5.639, 5.11, 18.258], [7.819, 4.85, 22.986], [0.816, 6.284, 24.513], [9.369, 7.742, 18.91], [4.318, 1.041, 24.513], [6.064, 3.439, 22.499], [6.064, 8.687, 22.513], [4.485, 7.32, 20.487], [6.722, 7.45, 19.158], [0.818, 1.04, 24.514], [0.82, 3.478, 24.453], [9.811, 9.782, 15.618], [2.567, 7.431, 24.092], [0.675, 2.433, 20.083], [7.822, 6.283, 24.516], [9.567, 0.706, 22.705], [6.069, 0.712, 22.702], [7.792, 0.463, 17.051], [0.713, 4.862, 20.871], [2.927, 9.77, 18.662], [2.162, 4.834, 18.646], [9.568, 5.962, 22.698], [9.565, 8.683, 22.511], [4.317, 6.285, 24.512], [5.878, 5.717, 20.062], [7.816, 10.097, 22.998], [6.067, 2.188, 24.083], [9.59, 10.303, 18.921], [2.42, 3.808, 20.266], [7.668, 4.814, 20.769], [8.411, 2.369, 19.322], [2.568, 2.188, 24.082], [7.871, 9.495, 20.865], [2.566, 5.964, 22.697], [8.077, 5.833, 16.548], [1.11, 10.05, 20.757], [7.875, 9.272, 18.203], [7.817, 1.038, 24.518], [9.569, 7.43, 24.092], [0.817, 8.725, 24.468], [6.069, 7.433, 24.094], [9.011, 2.83, 16.257], [7.812, 8.724, 24.469], [9.874, 4.654, 18.556], [9.481, 7.552, 15.478], [7.197, 4.723, 13.843], [3.352, 5.145, 13.906], [0.921, 7.518, 20.514], [4.64, 8.059, 17.148], [7.736, 10.175, 15.029], [1.305, 10.084, 13.566], [5.839, 1.994, 20.016], [0.963, 5.2, 13.75], [1.081, 4.112, 15.556], [3.218, 2.147, 19.403], [4.198, 8.061, 14.321], [3.406, 3.949, 16.393], [10.078, 8.718, 12.05], [2.414, 8.97, 16.16], [1.36, 0.17, 15.529], [5.526, 6.146, 15.304], [0.859, 1.271, 17.457]]}, "structure_after_r2SCAN": {"cell_angstrom": [10.5, 10.5, 30.0], "elements": "O Si O O O O Si O O O Si O O O Si O O Si O Si O Si O O O Si O Si Si O Si Si O O O O Si O O O O O Si O O O O O Si Si Si Si O O O O O O O O Si O O Si Si Si O O Si O Si O O Hf O Hf Hf Hf Hf O Hf O Hf Hf O O Hf O Hf O Hf O Hf O O Hf O O O Hf O Hf O O O O O O O O O O Hf O O O O O O O O O O O Hf Hf Hf O Hf O O Hf O O O O Hf O Hf O Hf O O O Yb Ba O O O Yb O Ba Yb O O Ba Ba O O Yb O O", "tags": "010100001001101001000101011101000010001111011110110101011011111010010011112211221221121212112222111112212221122121222111122212211112121112222121111111111111111111", "positions_angstrom": [[2.121, 7.28, 5.482], [6.702, 9.16, 10.058], [10.264, 1.556, 8.217], [6.063, 1.484, 11.425], [2.691, 8.242, 7.972], [8.355, 8.876, 7.037], [4.831, 10.38, 6.366], [0.05, 10.174, 6.256], [5.852, 0.571, 14.739], [6.27, 8.581, 8.605], [0.687, 0.964, 6.994], [4.111, 0.495, 12.806], [1.46, 2.564, 10.118], [10.127, 7.461, 5.853], [0.925, 8.62, 13.037], [0.096, 8.623, 8.269], [5.405, 4.219, 6.632], [4.42, 5.264, 10.22], [1.073, 3.748, 7.822], [0.381, 2.865, 8.976], [3.674, 9.359, 5.788], [9.346, 3.681, 11.253], [3.021, 3.514, 5.959], [0.732, 7.392, 14.097], [0.8, 4.905, 5.498], [4.04, 4.032, 12.927], [8.059, 8.225, 13.808], [3.209, 8.604, 17.589], [0.868, 6.426, 6.066], [5.001, 4.652, 11.692], [1.425, 3.586, 6.247], [3.498, 0.993, 8.589], [4.831, 1.484, 5.892], [4.603, 10.494, 7.958], [7.596, 0.045, 9.958], [6.742, 6.724, 6.875], [9.913, 8.779, 6.807], [4.023, 2.496, 8.191], [3.63, 0.844, 10.198], [1.819, 5.5, 11.724], [3.268, 1.378, 15.209], [8.423, 4.798, 11.83], [6.857, 8.356, 7.119], [3.075, 4.408, 9.975], [2.322, 8.076, 12.285], [9.701, 3.742, 9.657], [7.617, 8.22, 11.061], [1.055, 6.288, 7.685], [2.414, 6.906, 11.186], [8.472, 8.791, 12.34], [1.317, 7.613, 8.575], [7.62, 0.981, 11.305], [0.813, 2.128, 5.844], [8.656, 2.175, 11.433], [2.126, 0.716, 7.736], [2.449, 7.513, 18.562], [2.847, 3.152, 12.283], [6.137, 9.443, 6.123], [4.911, 2.936, 13.826], [1.338, 7.353, 10.11], [4.746, 0.485, 11.321], [0.343, 3.711, 12.013], [3.939, 6.777, 10.682], [5.452, 5.758, 7.245], [4.523, 1.309, 14.195], [3.242, 7.932, 6.454], [4.287, 6.706, 6.639], [5.36, 9.519, 10.93], [4.372, 2.923, 6.648], [5.309, 5.519, 8.852], [1.914, 3.815, 11.114], [8.021, 10.41, 12.537], [4.347, 4.644, 20.873], [9.877, 4.673, 16.476], [2.598, 3.491, 22.553], [4.348, 4.905, 23.038], [6.356, 6.635, 17.06], [9.517, 3.791, 20.339], [4.348, 10.153, 23.052], [6.102, 6.017, 22.758], [5.945, 8.925, 20.491], [9.596, 3.488, 22.557], [0.848, 4.903, 23.038], [2.77, 8.498, 20.453], [4.285, 9.991, 20.997], [2.597, 0.765, 22.756], [9.89, 8.953, 20.47], [4.346, 8.779, 24.524], [9.324, 1.554, 17.793], [7.844, 3.53, 24.511], [1.72, 0.958, 19.289], [9.581, 5.441, 14.619], [9.598, 2.237, 24.14], [2.597, 8.739, 22.568], [4.344, 3.533, 24.509], [0.849, 10.151, 23.052], [6.276, 10.161, 19.014], [0.309, 6.555, 16.956], [7.476, 8.414, 16.517], [0.713, 6.349, 18.86], [5.71, 5.134, 18.371], [7.85, 4.903, 23.042], [0.847, 6.337, 24.569], [9.386, 7.785, 18.996], [4.348, 1.094, 24.569], [6.095, 3.493, 22.554], [6.095, 8.741, 22.569], [4.511, 7.389, 20.556], [6.751, 7.492, 19.251], [0.848, 1.093, 24.57], [0.85, 3.532, 24.509], [9.835, 9.748, 15.605], [2.598, 7.484, 24.148], [0.709, 2.481, 20.118], [7.853, 6.337, 24.572], [9.598, 0.76, 22.761], [6.1, 0.766, 22.758], [7.871, 0.462, 17.089], [0.751, 4.898, 20.944], [2.983, 9.823, 18.74], [2.189, 4.889, 18.715], [9.599, 6.015, 22.754], [9.596, 8.737, 22.567], [4.348, 6.338, 24.568], [5.913, 5.782, 20.154], [7.846, 10.151, 23.054], [6.098, 2.241, 24.139], [9.61, 10.33, 18.991], [2.453, 3.859, 20.318], [7.713, 4.866, 20.852], [8.463, 2.413, 19.385], [2.599, 2.242, 24.138], [7.903, 9.543, 20.945], [2.596, 6.018, 22.753], [8.103, 5.845, 16.595], [1.14, 10.111, 20.816], [7.913, 9.289, 18.262], [7.848, 1.092, 24.574], [9.599, 7.484, 24.148], [0.848, 8.779, 24.524], [6.1, 7.486, 24.15], [9.079, 2.86, 16.371], [7.843, 8.777, 24.525], [9.914, 4.718, 18.64], [9.505, 7.531, 15.505], [7.225, 4.748, 13.922], [3.38, 5.147, 13.897], [0.952, 7.58, 20.578], [4.678, 8.063, 17.232], [7.744, 10.141, 15.08], [1.357, 10.026, 13.604], [5.88, 2.058, 20.06], [0.97, 5.147, 13.764], [1.128, 4.153, 15.644], [3.252, 2.206, 19.459], [4.085, 7.909, 14.393], [3.475, 4.007, 16.43], [10.074, 8.675, 12.095], [2.46, 9.028, 16.237], [1.372, 0.189, 15.538], [5.494, 6.053, 15.465], [0.893, 1.239, 17.521]]}, "run_times": ["melt and quench of 2 cells with the learned potential PET-MAD, 64 runs (162 atoms): 2,030 to 5,521 s each on 4 vCPUs (AMD EPYC, Intel Xeon).", "r²SCAN relaxation in VASP, 128 runs (162 atoms): 865 to 6,816 s each on 16 vCPUs (AMD EPYC, Intel Xeon).", "HSE06 single point in VASP, 4 runs (162 atoms): 1,138 to 2,024 s each on 16 vCPUs (AMD EPYC, Intel Xeon)."]}